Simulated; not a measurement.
{"material": "amorphous Dy₀.₉Zr₀.₁O₁.₅₅ on GaN", "family": "amorphous insulators on GaN and silicon carbide", "design": {"channel": "GaN", "host": "Dy", "guest": "Zr", "share": 0.1, "nitrogen": 0}, "what": "one cell of amorphous Dy₀.₉Zr₀.₁O₁.₅₅", "formula": "Dy34Zr4O59", "method": "Quenched from the melt with the learned potential PET-MAD, which also gave the vibrations, and relaxed with its cell in r²SCAN (our DFT code). The gap with vibrations is from one snapshot, so its difference from the gap at rest is noisy. A gap is at Γ. It passes over one filled level for every 20 anions, and up to as many empty ones that are spread over fewer than ten atoms. The optical permittivity is from r²SCAN in VASP.", "check_against_measurements": {"summary": "Barriers for holes were compared with 18 photoemission values from three groups, mostly of simple oxides on GaN. A change of insulator within one group's values was 0.63 eV off, against 1.03 eV for predicting no change, but among the metal oxides alone it was hardly better than predicting no change. Barriers for electrons failed the same check (1.6 eV off, no better than no change), and oxynitrides, the interface's own dipole and the other properties are unchecked.", "properties": {"barrier for holes": {"bar": "missed, with an error in a change of 0.63 eV, where 0.5 was allowed and predicting no change gives 1.03", "least_change_taken_as_resolved": "0.65 eV"}}, "failed": {"barrier for electrons": "an error in a change of 1.63 eV, against a bar of 0.50 and 1.60 for predicting no change"}}, "known_limit": "Against 12 measured cases on GaN and SiC, ten of this method's conduction edges were within about 0.8 eV, as often high as low. MgO's was about 3 eV too low, and that of an oxide of Al and Ti 1.5 eV too high. So a change in the barrier for electrons between insulators was no better than predicting none. Where our DFT code holds a lanthanide's 4f shell in the core, it uses pslibrary's PAW files with an added f projector. That projector was set by agreement with VASP, so a repeat in VASP isn't wholly independent.", "caveats": ["The learned potential treated Dy as Y. DFT has Dy with its 4f shell in the core, so the edges leave out any 4f levels.", "By our own rule, a cell is partly crystallised if its cations' strongest Bragg peak is over half a perfect crystal's. Glassy ones have 0.15 to 0.4 of it, and some lie between.", "The hybrid's gaps of these glasses can miss those of real films by about 2 eV either way. Silica's is 9.9 eV against a measured 8.9 (Afanas'ev and Stesmans, 2000), and MgO's barriers on GaN are 2.3 eV for holes and 0.1 for electrons, against a measured 1.2 and 2.8 (Supardan and colleagues, 2019)."], "quench_ps": 13.8, "partly_crystallised": false, "density_g_cm3": 7.864, "optical_permittivity_zz": 3.846, "gap_ev": {"r2scan": 3.818, "hse06": 4.809, "dielectric_dependent_pbe0": 5.629, "dielectric_dependent_pbe0_with_vibrations": 5.184}, "cations": {"Dy": {"anions_around": 6.088, "median_bond_angstrom": 2.273}, "Zr": {"anions_around": 5.75, "median_bond_angstrom": 2.104}}, "largest_force_left_ev_angstrom": 0.055, "structure_from_learned_potential": {"lattice_angstrom": [[11.365, 0.0, 0.0], [0.0, 11.365, 0.0], [0.0, 0.0, 11.365]], "sites_fractional": [["Dy", 0.905, 0.1729, 0.9417], ["O", 0.8806, 0.3476, 0.2749], ["O", 0.2503, 0.1239, 0.9566], ["Zr", 0.8068, 0.6095, 0.8558], ["Dy", 0.0853, 0.6414, 0.6782], ["Dy", 0.704, 0.0976, 0.6765], ["Dy", 0.0212, 0.7614, 0.9691], ["Dy", 0.5544, 0.7903, 0.7158], ["O", 0.4034, 0.777, 0.3339], ["O", 0.6132, 0.1573, 0.5191], ["O", 0.152, 0.7843, 0.8049], ["Dy", 0.741, 0.9027, 0.419], ["O", 0.7246, 0.4664, 0.9328], ["O", 0.6628, 0.8165, 0.2474], ["O", 0.6635, 0.5432, 0.1556], ["Dy", 0.4252, 0.0288, 0.9067], ["Dy", 0.7583, 0.2197, 0.3938], ["O", 0.3983, 0.8592, 0.8081], ["Dy", 0.4844, 0.8258, 0.168], ["Zr", 0.9213, 0.9957, 0.2], ["O", 0.8504, 0.6905, 0.0325], ["O", 0.8206, 0.5998, 0.3889], ["O", 0.1732, 0.3978, 0.107], ["O", 0.6492, 0.7016, 0.8744], ["Dy", 0.1332, 0.1156, 0.4332], ["Dy", 0.7903, 0.6876, 0.2217], ["O", 0.1171, 0.3175, 0.4015], ["O", 0.0479, 0.4688, 0.5828], ["Dy", 0.535, 0.465, 0.2718], ["Dy", 0.3019, 0.7397, 0.9406], ["Dy", 0.3802, 0.4703, 0.7508], ["O", 0.3291, 0.3252, 0.6048], ["Zr", 0.3575, 0.9309, 0.4023], ["O", 0.5374, 0.1563, 0.7754], ["Dy", 0.9536, 0.9236, 0.6795], ["Dy", 0.6207, 0.2788, 0.8948], ["O", 0.3918, 0.3845, 0.183], ["Dy", 0.4327, 0.1503, 0.603], ["O", 0.6729, 0.9389, 0.7761], ["O", 0.8341, 0.3461, 0.5183], ["Dy", 0.194, 0.0151, 0.1146], ["O", 0.4131, 0.6476, 0.1067], ["O", 0.8131, 0.0025, 0.0548], ["O", 0.9844, 0.5633, 0.8306], ["O", 0.0183, 0.2931, 0.8168], ["Dy", 0.0816, 0.7827, 0.3891], ["Dy", 0.5465, 0.5667, 0.9816], ["O", 0.4338, 0.9384, 0.5646], ["O", 0.2381, 0.1775, 0.2066], ["O", 0.7856, 0.5392, 0.6961], ["O", 0.2447, 0.3734, 0.8561], ["O", 0.574, 0.9336, 0.0219], ["Dy", 0.6899, 0.6007, 0.5362], ["O", 0.9822, 0.1154, 0.3204], ["Dy", 0.781, 0.3876, 0.1167], ["Dy", 0.2628, 0.9007, 0.6745], ["O", 0.4786, 0.4, 0.9121], ["O", 0.0448, 0.8818, 0.1168], ["O", 0.02, 0.1156, 0.0933], ["O", 0.8321, 0.011, 0.5584], ["O", 0.5096, 0.6125, 0.6404], ["O", 0.3316, 0.8971, 0.0497], ["O", 0.7809, 0.2373, 0.7841], ["O", 0.9028, 0.8478, 0.3156], ["O", 0.1873, 0.9504, 0.3315], ["Dy", 0.639, 0.0781, 0.1334], ["O", 0.3327, 0.1243, 0.4351], ["Dy", 0.413, 0.1973, 0.2718], ["Dy", 0.3933, 0.6502, 0.4874], ["O", 0.1142, 0.0318, 0.6097], ["Dy", 0.8946, 0.3773, 0.6937], ["O", 0.4097, 0.6184, 0.8591], ["Dy", 0.7374, 0.8699, 0.9365], ["O", 0.3186, 0.4997, 0.3863], ["O", 0.6142, 0.2854, 0.2757], ["O", 0.9488, 0.3457, 0.041], ["Dy", 0.9523, 0.4659, 0.408], ["O", 0.4863, 0.1737, 0.0431], ["O", 0.885, 0.7867, 0.8206], ["Dy", 0.3306, 0.2991, 0.018], ["O", 0.9952, 0.0419, 0.8288], ["O", 0.7321, 0.2228, 0.0384], ["O", 0.2507, 0.799, 0.5076], ["Zr", 0.2185, 0.4211, 0.5089], ["O", 0.0944, 0.6014, 0.322], ["O", 0.5543, 0.5754, 0.4122], ["Dy", 0.1517, 0.1562, 0.7902], ["O", 0.2584, 0.5643, 0.6219], ["O", 0.6723, 0.7868, 0.5551], ["Dy", 0.0852, 0.4407, 0.9408], ["O", 0.1554, 0.6314, 0.0245], ["O", 0.0076, 0.7705, 0.5663], ["Dy", 0.0548, 0.272, 0.2005], ["O", 0.4656, 0.0076, 0.2637], ["O", 0.3164, 0.0753, 0.7355], ["Dy", 0.2456, 0.5481, 0.1946], ["O", 0.7569, 0.0533, 0.2877]]}, "structure_after_r2scan": {"lattice_angstrom": [[11.381, -0.455, 0.483], [-0.455, 11.34, 0.331], [0.483, 0.331, 11.23]], "sites_fractional": [["Dy", 0.9113, 0.1779, 0.94], ["O", 0.878, 0.3535, 0.2717], ["O", 0.2524, 0.1225, 0.9527], ["Zr", 0.8136, 0.6132, 0.8558], ["Dy", 0.1086, 0.6556, 0.6545], ["Dy", 0.7186, 0.1004, 0.698], ["Dy", 0.0193, 0.7463, 0.9899], ["Dy", 0.5594, 0.766, 0.7403], ["O", 0.4025, 0.7794, 0.3307], ["O", 0.6432, 0.1094, 0.5276], ["O", 0.1545, 0.7778, 0.8068], ["Dy", 0.738, 0.9455, 0.4628], ["O", 0.72, 0.4622, 0.9305], ["O", 0.6542, 0.8036, 0.1429], ["O", 0.6483, 0.5196, 0.1635], ["Dy", 0.4228, 0.0378, 0.8975], ["Dy", 0.7409, 0.2374, 0.3932], ["O", 0.4098, 0.8645, 0.8011], ["Dy", 0.4656, 0.833, 0.1477], ["Zr", 0.8978, 0.997, 0.202], ["O", 0.8655, 0.6236, 0.0552], ["O", 0.856, 0.6167, 0.3851], ["O", 0.1797, 0.3969, 0.1018], ["O", 0.6532, 0.6917, 0.8917], ["Dy", 0.1299, 0.1075, 0.429], ["Dy", 0.7455, 0.6768, 0.2351], ["O", 0.1173, 0.3193, 0.3976], ["O", 0.052, 0.4788, 0.5716], ["Dy", 0.516, 0.4596, 0.3049], ["Dy", 0.3037, 0.7343, 0.9325], ["Dy", 0.3957, 0.4643, 0.7437], ["O", 0.3064, 0.3065, 0.6054], ["Zr", 0.3413, 0.9243, 0.3989], ["O", 0.5494, 0.1675, 0.7698], ["Dy", 0.9662, 0.9252, 0.6938], ["Dy", 0.6221, 0.2828, 0.9078], ["O", 0.4095, 0.4022, 0.1649], ["Dy", 0.4501, 0.1459, 0.5758], ["O", 0.6826, 0.9248, 0.7772], ["O", 0.8234, 0.3492, 0.5267], ["Dy", 0.1803, 0.0092, 0.1175], ["O", 0.3976, 0.6569, 0.093], ["O", 0.8058, 0.0145, 0.0509], ["O", 0.9863, 0.5599, 0.8177], ["O", 0.0297, 0.3055, 0.7997], ["Dy", 0.022, 0.7715, 0.3662], ["Dy", 0.5339, 0.549, 0.0012], ["O", 0.4315, 0.9539, 0.543], ["O", 0.2291, 0.1742, 0.205], ["O", 0.7909, 0.5545, 0.695], ["O", 0.2493, 0.3603, 0.8557], ["O", 0.5634, 0.9609, 0.0007], ["Dy", 0.7078, 0.613, 0.5348], ["O", 0.9768, 0.0991, 0.3219], ["Dy", 0.8034, 0.419, 0.1012], ["Dy", 0.2721, 0.9081, 0.6796], ["O", 0.479, 0.3968, 0.9035], ["O", 0.0201, 0.8679, 0.1398], ["O", 0.0191, 0.1122, 0.0907], ["O", 0.8585, 0.019, 0.5797], ["O", 0.5233, 0.5866, 0.6241], ["O", 0.3127, 0.8927, 0.043], ["O", 0.7895, 0.2405, 0.8025], ["O", 0.849, 0.853, 0.3259], ["O", 0.1733, 0.9351, 0.3378], ["Dy", 0.6336, 0.0769, 0.1314], ["O", 0.3271, 0.1178, 0.4258], ["Dy", 0.4087, 0.1947, 0.2543], ["Dy", 0.4075, 0.6581, 0.4883], ["O", 0.1317, 0.0248, 0.6098], ["Dy", 0.8988, 0.3928, 0.6992], ["O", 0.4218, 0.6191, 0.8488], ["Dy", 0.7253, 0.8685, 0.9543], ["O", 0.3362, 0.5061, 0.388], ["O", 0.5608, 0.2829, 0.3574], ["O", 0.9625, 0.3407, 0.0354], ["Dy", 0.961, 0.4652, 0.4014], ["O", 0.4823, 0.1807, 0.0507], ["O", 0.8892, 0.7897, 0.8561], ["Dy", 0.3239, 0.2959, 0.0185], ["O", 0.0054, 0.0547, 0.828], ["O", 0.7279, 0.2424, 0.0595], ["O", 0.2628, 0.7805, 0.537], ["Zr", 0.2159, 0.4157, 0.5136], ["O", 0.1035, 0.6053, 0.3185], ["O", 0.5965, 0.6169, 0.3794], ["Dy", 0.1732, 0.1768, 0.7791], ["O", 0.2703, 0.5501, 0.6242], ["O", 0.6677, 0.7882, 0.5651], ["Dy", 0.0974, 0.4467, 0.928], ["O", 0.152, 0.6225, 0.0248], ["O", 0.0034, 0.7754, 0.5621], ["Dy", 0.0478, 0.2658, 0.1992], ["O", 0.4575, 0.0079, 0.2513], ["O", 0.3315, 0.0823, 0.7285], ["Dy", 0.2459, 0.5461, 0.1934], ["O", 0.7424, 0.067, 0.289]]}, "run_times": ["r²SCAN and HSE06 on the channel's crystal in our DFT code (4 atoms): 11 s on 16 vCPUs (Intel Xeon).", "melt, quench and vibrations of the glass with PET-MAD, 6 runs (97 atoms): 783 to 2,592 s each on 4 vCPUs (AMD EPYC, Intel Xeon).", "r²SCAN relaxation of the glass in our DFT code, 6 runs (97 atoms): 137 to 662 s each on 16 vCPUs (AMD EPYC, Intel Xeon).", "levels of the glass in our DFT code, once with HSE06 and twice with dielectric-dependent PBE0, 6 runs (97 atoms): 318 to 1,573 s each on 16 vCPUs (Intel Xeon).", "melt and quench of the insulator on the channel with PET-MAD, 10 runs (279 atoms): 537 to 4,235 s each on 16 vCPUs (AMD EPYC, Intel Xeon).", "r²SCAN relaxation of the stack in our DFT code, 10 runs (369 atoms): 429 to 1,408 s each on 16 vCPUs (Intel Xeon)."]}